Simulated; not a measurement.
{"formula": "Pa2SCl8", "space_group": "C2/m", "property": "effective masses", "method": {"name": "r²SCAN+rVV10 without spin–orbit coupling or phonons, as the bare bands' conductivity masses, averaged over each edge's carriers at 300 K", "program": "The DFT code and BoltzTraP2 26.3.1"}, "notes": ["The layers lie in the ab plane.", "A carrier's mass is the harmonic mean over directions.", "The distance to the next band is the least at one k-point, among the states within 0.1 eV of the edge.", "Values are capped at 50 mₑ. A heavier mass is only rough, and the interpolation's noise can make it far too light.", "In reality an actinide's 5f bands are much changed by spin–orbit coupling and by correlation, which are left out, so the figures for any edge that is made of them are only a rough guide.", "Coordinates of k are in the reciprocal axes of the conventional cell.", "The remaining notes are on the crystal's structure and ground state.", "Few compounds of Pa have been made, so a missing competing phase is likelier than usual.", "Where empty 5f levels set the gap, that in r²SCAN+rVV10 can be far narrower than a hybrid functional's, and we haven't tested it against measurement.", "With spin–orbit coupling a gap in r²SCAN+rVV10 is usually too narrow, so it needn't be nearer the real one than the gap without."], "caution": "Some of these results are doubtful; see the notes after them.", "structure": {"cell": {"a": 13.462, "b": 8.405, "c": 7.291, "beta": 113.3}, "sites": [["Pa", "4i", 0.1931, 0, 0.0058], ["S", "2a", 0, 0, 0], ["Cl", "4i", 0.1286, 0, 0.6372], ["Cl", "4i", 0.2903, 0, 0.3761], ["Cl", "8j", 0.139, 0.313, 0.003]], "relaxed_in": "r²SCAN+rVV10", "starting_structure": "a calculated one from the Alexandria database"}, "values": {"electron_mass_mₑ": 15, "electron_masses_by_direction_mₑ": {"along a": 8.3, "along b": 13, "normal to the ab plane": "over 50"}, "electron_mass_within_layers_mₑ": 10, "electron_density_of_states_mass_mₑ": 16, "effective_density_of_conduction_states_at_300_K_per_cm3": 1.6e+21, "conduction_bottom_at": "zone-boundary point k = (1, 0, 0)", "distance_to_the_next_conduction_band_eV": 0.0, "hole_mass_mₑ": 3.1, "hole_masses_by_direction_mₑ": {"along a": 1.6, "along b": 3.0, "normal to the ab plane": "over 50"}, "hole_mass_within_layers_mₑ": 2.1, "hole_density_of_states_mass_mₑ": 9.9, "effective_density_of_valence_states_at_300_K_per_cm3": 7.9e+20, "valence_top_at": "zone-boundary point k = (0.5, 0.5, 0)", "distance_to_the_next_valence_band_eV": 0.22}, "ground_state": {"method": "r²SCAN+rVV10", "program": "dft", "energy_above_hull_meV_per_atom": 58, "magnetic_order": "none"}, "notes_on_the_results": {"notes": ["Electrons, whose edge lies at the zone-boundary point k = (1, 0, 0): 8.31 mₑ along a, 12.7 along b and 1200 normal to the ab plane, with a harmonic mean of 15.0. Within the layers the mass runs from 8.31 mₑ along a to 12.7 along b, with a harmonic mean of 10.0. Their density-of-states mass, with all bands and valleys, is 16.1 mₑ. At the edge's own wavevector, the next band lies 0.04 eV higher. Among the states within 0.1 eV of the edge, that vertical distance falls to zero.", "Holes, whose edge lies at the zone-boundary point k = (0.5, 0.5, 0): 1.58 mₑ along a, 2.95 along b and 9700 normal to the ab plane, with a harmonic mean of 3.09. Within the layers the mass runs from 1.58 mₑ along a to 2.95 along b, with a harmonic mean of 2.06. Their density-of-states mass, with all bands and valleys, is 9.94 mₑ. At the edge's own wavevector, the next band lies 0.43 eV lower. Among the states within 0.1 eV of the edge, that vertical distance falls to about 0.22 eV.", "HSE06 puts the conduction bottom at Γ, so the electrons' masses may differ from these.", "HSE06 puts the valence top at Γ, so the holes' masses may differ from these.", "The interpolation failed our checks on a uniform k-mesh of 144 points, so these masses are from one of 392, with any finer points near the band edges.", "A check of the slopes at some points suggests that the interpolation makes the electrons about 9% too heavy.", "The remaining notes are on the crystal's structure and ground state.", "The crystal's relaxation moved far from the starting structure."], "on_the_method": {"known_error": "We have no test on bands as narrow as its electrons' and holes', whose masses depend strongly on the functional, and whose real carriers often hop as small polarons."}}, "run_times": {"this_property": ["r²SCAN+rVV10 single point with band energies, 11 runs (11 atoms, 30 k-points): from 11 s (bands at 116 k-points) to 39 s (bands at 760 k-points) on 16 vCPUs (Intel Xeon), summing to 4.4 min.", "r²SCAN+rVV10 single point with band energies (11 atoms, 30 k-points, bands at 1 k-point): 16 s on 4 vCPUs (Intel Xeon).", "BoltzTraP2, band interpolation and Boltzmann transport (11 atoms, 10 bands, 550 irreducible k-points): 5 s on 4 vCPUs (AMD EPYC).", "BoltzTraP2, band interpolation and Boltzmann transport (11 atoms, 10 bands, 1,735 irreducible k-points): 1.8 min on 32 vCPUs (Intel Xeon).", "Together these used 2.1 vCPU-hours."]}}